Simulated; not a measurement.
{"formula": "TmPtP", "space_group": "P-6m2", "property": "band gap", "method": {"name": "HSE06, without phonons or spin–orbit coupling", "program": "our DFT code", "known_error": "In our tests HSE06 closed several narrow gaps, of up to 0.3 eV, and an optical one of 0.75 eV. A zero can also be false where the real crystal has a lower symmetry."}, "notes": ["The remaining notes are on the crystal's structure and ground state.", "Tm is calculated as trivalent, with its 4f electrons held in the core, so their moment and levels are left out. Its PAW file is pslibrary's, regenerated with an added f projector that was set by agreement with VASP.", "The ground state's values with spin–orbit coupling are our DFT code's without it, plus the changes that VASP finds in r²SCAN, since our DFT code can't add it with our PAW files that hold 4f electrons in the core."], "caution": "The crystal's structure or ground state is in some doubt; see the notes after the results.", "structure": {"cell": {"a": 4.078, "c": 3.818}, "sites": [["Tm", "1a", 0, 0, 0], ["Pt", "1d", "1/3", "2/3", 0.5], ["P", "1f", "2/3", "1/3", 0.5]], "relaxed_in": "r²SCAN", "starting_structure": "a calculated one from the Materials Project"}, "values": {"band_gap_eV": 0.0}, "ground_state": {"method": "r²SCAN", "program": "our DFT code", "energy_above_hull_meV_per_atom": 0, "band_gap_eV": 0.0, "band_gap_with_spin_orbit_eV": 0.0, "magnetic_order_without_4f_moments": "none"}, "notes_on_the_results": {"notes": ["The remaining notes are on the crystal's structure and ground state.", "Only estimates put some other structures of this formula higher, so one may still be lower. They rest partly on a stored DFT result in VASP's r²SCAN, shifted by a fit to the scale of our DFT code's r²SCAN, and partly on a structure that a learned potential relaxed, and DFT didn't."]}, "run_times": {"this_property": ["Our DFT code, HSE06 single point with band energies (3 atoms, 7×7×7 k-mesh, bands at 6 k-points): 59 s on 16 vCPUs (AMD EPYC)."]}}